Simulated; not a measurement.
{"formula": "LiSn2As2", "space_group": "R-3m", "property": "relaxed structure and ground state", "method": {"name": "optB88-vdW", "program": "VASP 6.6.1", "in_general": "The crystal is relaxed with density functional theory in VASP, a plane-wave PAW code, using optB88-vdW, a nonlocal van der Waals functional, with spin. DFT starts from a learned potential's guess (PET-MAD or PET-OMat) where that lies near the starting structure, and from the starting structure too where the guess goes far. A few collinear magnetic orders are tried wherever a moment survives, and the relaxation keeps the starting symmetry unless such an order lowers it. All this is at 0 K, for perfectly ordered crystals, without zero-point energy, spin–orbit coupling or a Hubbard U. VASP gives the energies, forces and stresses, and our own optimiser moves the atoms and the cell, with the stress corrected for the finite cutoff.", "caveats": ["The real crystal has Sn in place of some of this Li. This is the ideal LiSn₂As₂."]}, "values": {"volume_Å3_per_atom": 24.12, "density_g_per_cm3": 5.43, "formation_energy_eV_per_atom": -0.288, "band_gap_eV": 0.0, "magnetic_order": "none"}, "structure": {"cell": {"a": 4.043, "c": 25.561}, "sites": [["Li", "3a", 0, 0, 0], ["Sn", "6c", 0, 0, 0.2154], ["As", "6c", 0, 0, 0.396]], "relaxed_in": "optB88-vdW", "starting_structure": "a calculated one, made by putting other elements into a structure from the Materials Project or the Crystallography Open Database and relaxing it with the learned potential PET-OMat", "before_relaxation": {"space_group": "R-3m", "cell": {"a": 4.015, "c": 26.041}, "sites": [["Li", "3a", 0, 0, 0], ["Sn", "6c", 0, 0, 0.2144], ["As", "6c", 0, 0, 0.3977]]}}, "notes_on_the_results": {"notes": ["Relaxed LiSn₂As₂: space group R-3m, 5 atoms in the primitive cell, 24.12 Å³ per atom, 5.43 g/cm³", "Neighbours: Li has 6 As at 2.83 Å [LiAs₆ octahedron]. Sn has 3 As at 2.73 Å and 3 Sn at 3.41 Å. As has 3 Sn at 2.73 Å and 3 Li at 2.83 Å. The shortest Li–Sn distance is 3.81 Å.", "The strongest bonds, judged by their lengths, form layers, and the shortest contact between those is Sn–Sn at 3.41 Å.", "Formation energy: −0.288 eV per atom, from bcc Li (space group Im-3m), grey Sn (space group Fd-3m) and grey As (space group R-3m).", "Magnetism: no moments survive from a start with parallel spins.", "Band gap (optB88-vdW): none, so it is a metal. The density of states at the Fermi level, averaged over about 0.1 eV, is 0.34 per eV per atom."]}, "run_times": {"this_calculation": ["The learned potential PET-MAD, first guess at the structure, which DFT may not use (5 atoms): 10 s on 4 vCPUs (Intel Xeon).", "VASP, optB88-vdW single point (5 atoms, 49 k-points, spin-polarised, light settings): 25 s on 16 vCPUs (AMD EPYC).", "The learned potential PET-OMat, finite-difference Hessian to precondition DFT's relaxation, 2 runs (5 atoms): 8 to 11 s each on 4 vCPUs (AMD EPYC).", "VASP, optB88-vdW relaxation, 2 runs (5 atoms): 2.5 min (400 k-points, 4 steps) and 9.1 min (200 k-points, 5 steps) on 16 vCPUs (AMD EPYC).", "VASP, optB88-vdW single point with band energies (5 atoms, 400 k-points, bands at 150 k-points): 90 s on 16 vCPUs (AMD EPYC).", "Together these used 3.7 vCPU-hours."]}}